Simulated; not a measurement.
{"formula": "Y4AuS3", "space_group": "Cmmm", "property": "electric field gradients and quadrupole couplings", "method": {"name": "r²SCAN", "program": "dft", "known_error": "These runs use's own PAW data, which differ from the ground state's."}, "notes": ["The gradients are for atoms at rest. Vzz is the tensor's principal value of largest size. A coupling is the size of eQVzz/h, for the isotope's tabulated quadrupole moment Q (Stone, IAEA, INDC(NDS)-0833, 2021). A site's number counts its element's sites in the structure's order.", "Spin–orbit coupling is left out, which can move the gradients at and beside Au. In our tests it moved some heavy elements' by next to nothing, and Bi's in Bi₂Se₃ by over half."], "caution": "Some of these results are doubtful; see the notes after them.", "values": {"sites": {"Y1": {"Vzz_1e21_V_per_m2": 3.02, "asymmetry": 0.3}, "Y2": {"Vzz_1e21_V_per_m2": -4.35, "asymmetry": 0.26}, "Au": {"Vzz_1e21_V_per_m2": 23.6, "asymmetry": 0.54, "Vzz_axis": "along c", "isotope": "197Au", "quadrupole_coupling_size_MHz": 312, "highest_NQR_line_MHz": 163}, "S1": {"Vzz_1e21_V_per_m2": -1.64, "asymmetry": 0.37, "isotope": "33S", "quadrupole_coupling_size_MHz": 2.75, "highest_NQR_line_MHz": 1.41}, "S2": {"Vzz_1e21_V_per_m2": 1.85, "asymmetry": 0.82, "isotope": "33S", "quadrupole_coupling_size_MHz": 3.1, "highest_NQR_line_MHz": 1.72}}}, "structure": {"cell": {"a": 8.095, "b": 11.329, "c": 3.916}, "sites": [["Y", "4g", 0.2455, 0, 0], ["Y", "4j", 0, 0.2473, 0.5], ["Au", "2c", 0.5, 0, 0.5], ["S", "2d", 0, 0, 0.5], ["S", "4e", 0.25, 0.25, 0]], "relaxed_in": "r²SCAN", "starting_structure": "a calculated one from the Alexandria database"}, "ground_state": {"method": "r²SCAN", "program": "dft", "energy_above_hull_meV_per_atom": 35, "magnetic_order": "none"}, "notes_on_the_results": {"notes": ["By Löwdin's projections in the DFT code, Au's d orbitals hold 9.54 electrons, and dxy + dx²−y² − (dxz + dyz)/2 − dz² is −0.01, with z along the axis of Vzz. These counts move charge from anions to cations, so they compare only between sites with like neighbours, and to about 0.03 electron. A positive imbalance makes Vzz more positive, but uneven p orbitals, which aren't counted, often outweigh it.", "The gradient at Au is less sure than the known error says. Those of linear gold(I) were 11 to 38% too small, and those of square-planar gold(III) up to 1.9 mm/s off, most of all where the measured one is near zero.", "At Y1, Y2, S1 and S2, a coarser mesh of k-points may change the gradient by up to a quarter, or by 0.04 × 10²¹ V/m² where it is small.", "Where the asymmetry is near 1, Vzz's sign and axis say little."]}, "run_times": {"this_property": ["r²SCAN single point with electric field gradients (8 atoms, 2,200 k-points): 3.0 min on 4 vCPUs (Intel Xeon).", "r²SCAN single point with electric field gradients on a coarser k-mesh as a check (8 atoms, 1,024 k-points): 45 s on 4 vCPUs (Intel Xeon).", "r²SCAN single point (8 atoms, 528 k-points): 22 s on 4 vCPUs (AMD EPYC).", "Together these used 17 vCPU-minutes."]}}